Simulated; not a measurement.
{"formula": "InGaSnF6", "space_group": "P3m1", "property": "band gap", "method": {"name": "HSE06, without phonons or spin–orbit coupling, but for the values that name the coupling", "program": "dft", "known_error": "In our tests on 31 oxides and halides of Zn, Cd, Ga, In, Ge, Sn or Sb, HSE06's gap was nearly always narrower than the measured one, by 0.55 eV on average."}, "notes": ["The change that spin–orbit coupling makes to the gap is from HSE06 made self-consistent with it."], "structure": {"cell": {"a": 5.692, "c": 4.987}, "sites": [["In", "1a", 0, 0, 0], ["Ga", "1b", "1/3", "2/3", 0.4426], ["Sn", "1c", "2/3", "1/3", 0.5212], ["F", "3d", 0.174, 0.826, 0.6454], ["F", "3d", 0.4981, 0.5019, 0.2327]], "relaxed_in": "r²SCAN+rVV10", "starting_structure": "a calculated one from the Alexandria database"}, "values": {"band_gap_eV": 3.88, "gap_type": "indirect", "valence_top_at": "H", "conduction_bottom_at": "K", "least_direct_gap_eV": 4.01, "least_direct_gap_at": "K", "band_gap_with_spin_orbit_eV": 3.8, "least_direct_gap_with_spin_orbit_eV": 3.93}, "ground_state": {"method": "r²SCAN+rVV10", "program": "dft", "energy_above_hull_meV_per_atom": 80, "band_gap_eV": 3.24, "band_gap_with_spin_orbit_eV": 3.16, "magnetic_order": "none"}, "notes_on_the_results": {"notes": ["The remaining notes are on the crystal's structure and ground state.", "The crystal's relaxation began in space group P3 with 9 atoms in the primitive cell, and ended within 0.03 Å of the higher symmetry of space group P3m1."]}, "run_times": {"this_property": ["HSE06 single point with band energies (9 atoms, 4×4×4 k-mesh, bands at 2 k-points): 21 s on 16 vCPUs (AMD EPYC).", "HSE06 single point (9 atoms, 36 k-points): 8 s on 16 vCPUs (AMD EPYC).", "HSE06+SOC single point (9 atoms, 36 k-points): 41 s on 16 vCPUs (AMD EPYC).", "Together these used 19 vCPU-minutes."]}}